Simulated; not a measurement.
{"formula": "AgMgGaSe3", "space_group": "Cm", "property": "point defect", "of": {"defect": "Sr on Ag's site"}, "method": {"name": "r²SCAN+rVV10 supercell at one k-point, searched from several starting structures in PBEsol, corrected for its size, and set against HSE06's band edges", "program": "VASP 6.6.1, with our DFT code for the band edges and the permittivity, and pydefect 0.10.1 for the correction", "known_error": "Twenty donors' levels were 0.15 eV from measured ones on average, but the seven deeper than 0.1 eV were 0.4 off and the worst 1.4; formation energies were 0.5 eV off for Schottky and Frenkel pairs, nearly all in halides, and a like calculation of neutral oxygen vacancies was 0.8 eV off."}, "notes": ["Charges from +1 to −1 were calculated, in a supercell of 48 atoms whose images lie 10.1 Å apart. There, at one mean-value k-point, away from Γ, VASP relaxed twelve defect structures with PBEsol, and then, with r²SCAN+rVV10, the best at each charge that the defect held. A relaxation stops, often at its first step in the second functional, once it is predicted to gain under 4 meV more in the first or 8 meV in the second, and that gain is counted. One that runs out of steps may have up to 50 meV left. The size correction (after Kumagai and Oba) uses a static permittivity of 8.3 to 9.9 by axis.", "Only the nearest neighbours are listed, so longer bonds may be left out.", "The remaining notes are on the crystal's structure and ground state.", "r²SCAN+rVV10 puts Cu's and Ag's filled d levels too high, so such a compound's gap is typically 0.6 to 1.1 eV too narrow, and can close."], "caution": "Some of these results are doubtful; see the notes after them.", "values": {"host_band_gap_eV": 1.3, "stable_charges": [1, 0], "transition_levels": [{"charges": "+1/0", "above_valence_band_eV": 1.27, "below_conduction_band_eV": 0.03, "kind": "shallow donor"}], "formation_energy_with_fermi_level_at_valence_band_top_eV": {"+1": 0.99, "0": 2.25, "-1": 4.07}, "formation_energy_with_fermi_level_in_mid_gap_eV": 1.63, "growth_for_these_energies": {"favours_the_defect": "most", "chemical_potentials_from_elements_at_0_K_eV": {"Sr": -4.49, "Ag": 0.0}, "in_equilibrium_with": ["the phases into which the crystal would decompose, in its place", "elemental Ag", "solid AgGaSe₂ from the Materials Project", "solid SrGa₂Se₄ from the Materials Project"]}}, "structure": {"cell": {"a": 13.7, "b": 4.051, "c": 6.013, "beta": 115.65}, "sites": [["Ag", "2a", 0, 0, 0], ["Mg", "2a", 0.3271, 0, 0.3167], ["Ga", "2a", 0.6588, 0, 0.6695], ["Se", "2a", 0.1665, 0, 0.4377], ["Se", "2a", 0.4977, 0, 0.7179], ["Se", "2a", 0.8182, 0, 0.0538]], "relaxed_in": "r²SCAN+rVV10", "starting_structure": "a calculated one, made by putting other elements into a structure from the Materials Project or the Crystallography Open Database and relaxing it with the learned potential PET-OMat"}, "ground_state": {"method": "r²SCAN+rVV10", "program": "our DFT code", "energy_above_hull_meV_per_atom": 37, "magnetic_order": "none"}, "notes_on_the_results": {"notes": ["Aligned by the mean electrostatic potential, HSE06's valence-band top lies 0.36 eV below r²SCAN+rVV10's, and its conduction-band bottom 0.22 eV above r²SCAN+rVV10's, whose gap is 0.71 eV with the supercell's settings. Unless it is said below, a deep level stays put while those edges move, so its depth changes by that edge's shift.", "The level (+1/0) is shallow: no deeper state of its electron was found by a search that began in PBEsol, and a hydrogen-like model with a calculated band mass of 0.16 free-electron masses binds it by roughly 0.028 eV. No negative state was found to be stable in the gap (though the crossing (+1/−1) lies only 0.24 eV inside the conduction band).", "At a charge of +1, it has 4 Se at 2.88 to 2.92 Å, where Ag had 4 Se at 2.64 Å.", "At a charge of −1 it or the atoms near it can rearrange, but the best such structure that was found misses being stable by 0.52 eV where it comes nearest: it has 5 Se at 2.92 to 3.26 Å, where Ag had 4 Se at 2.64 Å, and lies 0.6 Å off the site, and one Se atom has moved 1.5 Å towards the defect's site.", "These energies put the crystal 37 meV per atom above its competing phases of other formulas, so it is taken as level with them, which narrows the chemical potentials' range or fixes them.", "At a charge of −1 at least one starting structure didn't settle, or rearranged the whole cell, and is left out."]}, "run_times": {"this_property": ["Our DFT code, r²SCAN single point, 2 runs (6 atoms): 11 s (64 k-points) and 38 s (243 k-points) on 4 vCPUs (Intel Xeon).", "Our DFT code, r²SCAN single point with band energies, 3 runs (6 atoms): from 9 s (135 k-points, bands at 4 k-points) to 66 s (144 k-points, bands at 283 k-points) on 4 vCPUs, summing to 85 s.", "Our DFT code, HSE06 single point with band energies (6 atoms, 135 k-points, bands at 2 k-points): 62 s on 16 vCPUs (AMD EPYC).", "Our DFT code, r²SCAN DFPT Γ-point phonons, permittivity and Born charges with their ground state (6 atoms, 144 k-points, further k-points of its own for the field's response): 1.7 min on 4 vCPUs (AMD EPYC 9R45).", "pydefect, finite-size charge corrections, 18 runs: 2 to 3 s each on 4 vCPUs (AMD EPYC), summing to 47 s.", "Its runs, timed or not, include those on the perfect crystal, and any on an element, but not those behind its hull of competing phases."]}}